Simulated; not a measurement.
{"formula": "Tl5PaTe4", "space_group": "C2/m", "property": "relaxed structure and formation energy", "method": {"name": "r²SCAN+rVV10", "program": "dft", "known_error": "On compounds of Pa to Cm in our tests, with or without rVV10, it missed over 50 measured formation enthalpies by 0.07 to 0.08 eV per atom and 147 volumes by 2.2% on average. Its competing phases and elements may have used any of our builds. Put on one zero, their energies agreed within 0.13 meV per atom in nine of ten, but about one magnetic run in fifty ended in another state."}, "notes": ["The values with spin–orbit coupling rest on a further run, with no atom moved and the spins started along c. All the others leave it out. With Pa to Cm we haven't tested the coupling's effect on the formation energy against measurement, and it can differ much between functionals and between programs.", "The hull is built from a list of measured and predicted phases of these elements, in the same method. Most of those were relaxed by a learned potential and then loosely by DFT, which in a few left the potential's cell as it was.", "In our tests the cohesive energies of Th to Cm missed by up to 1 eV per atom.", "Without spin–orbit coupling, which lowers free atoms of Tl, Pb, Bi and Po, the cohesive energy is too high.", "The states at the Fermi level are averaged over about 0.1 eV.", "A label such as Tl1 counts that element's sites, in the structure's order.", "Our list of phases has no other structure of this formula, so none was compared.", "Few compounds of Pa have been made, so a missing competing phase is likelier than usual.", "A partly filled 5f shell has several states in r²SCAN, and a calculation can end in one that is up to 0.1 eV per atom above the lowest, with another gap and another ranking of the magnetic orders. In our tests, r²SCAN's volumes for metals with moments on uranium, plutonium or americium ran from 6% too small to 15% too large.", "Protactinium has no stable isotope, so this crystal is radioactive.", "r²SCAN+rVV10 can give a metal moments that are too large, or that the real one lacks, and can choose the wrong order."], "caution": "Some of these results are doubtful; see the notes after them.", "values": {"formation_energy_eV_per_atom": -0.499, "energy_above_hull_meV_per_atom": 44, "cohesive_energy_eV_per_atom": 3.36, "band_gap_eV": 0.0, "states_at_fermi_level_per_eV_per_atom": 0.19, "unenhanced_sommerfeld_coefficient_mJ_per_K2_per_mol_of_atoms": 0.45, "density_g_per_cm3": 8.59, "volume_Å3_per_atom": 34.08, "magnetic_order": "antiferromagnetic", "kind_of_order_is_decided_in_this_method": true, "net_moment_μB_per_formula_unit": 0.0, "formation_energy_with_spin_orbit_eV_per_atom": -0.455, "band_gap_with_spin_orbit_eV": 0.0, "states_at_fermi_level_with_spin_orbit_per_eV_per_atom": 0.13, "dimensions_of_bonding": 3, "is_polar": false, "nearest_neighbours_Å": {"Pa–Te": 3.07, "Tl–Te": 3.22, "Tl–Tl": 3.3}, "neighbours": {"Tl1": "4 Tl at 3.30 Å and 4 Te at 3.62 Å", "Tl2": "3 Te (2 at 3.22 and 1 at 3.38 Å) and 2 Tl at 3.40 Å [TlTe₃, with angles of 82 and 88°]", "Tl3": "5 Te at 3.27 to 3.90 Å and 2 Tl at 3.30 Å [2 more Tl at 3.86 Å]", "Pa": "6 Te (2 at 3.07 and 4 at 3.13 Å) [PaTe₆ octahedron]", "Te1": "1 Pa at 3.07 Å and 5 Tl (2 at 3.22, 1 at 3.27 and 2 at 3.28 Å)", "Te2": "2 Pa at 3.13 Å and 5 Tl at 3.38 to 3.90 Å"}, "lowest_mixture_of_other_formulas": [{"formula": "Tl2PaTe3", "space_group": "C2/m", "share_of_atoms": 0.6, "formation_energy_eV_per_atom": -0.734, "structure_is_from": "Alexandria"}, {"formula": "Tl2Te", "space_group": "C2/c", "share_of_atoms": 0.3, "formation_energy_eV_per_atom": -0.342, "structure_is_from": "the Materials Project"}, {"formula": "Tl", "share_of_atoms": 0.1}], "energy_above_that_mixture_meV_per_atom": 44}, "structure": {"cell": {"a": 18.093, "b": 4.486, "c": 9.273, "beta": 115.06}, "sites": [["Tl", "2a", 0, 0, 0], ["Tl", "4i", 0.2518, 0, 0.3636], ["Tl", "4i", 0.3666, 0, 1.0008], ["Pa", "2c", 0, 0, 0.5], ["Te", "4i", 0.1698, 0, 0.7791], ["Te", "4i", 0.4415, 0, 0.6632]], "relaxed_in": "r²SCAN+rVV10", "before_relaxation": {"source": "a calculated one from the Alexandria database", "space_group": "C2/m", "cell": {"a": 19.325, "b": 4.488, "c": 9.361, "beta": 117.37}, "sites": [["Tl", "2a", 0, 0, 0], ["Tl", "4i", 0.273, 0, 0.3834], ["Tl", "4i", 0.3635, 0, 0.9916], ["Pa", "2c", 0, 0, 0.5], ["Te", "4i", 0.1654, 0, 0.7783], ["Te", "4i", 0.4523, 0, 0.6699]]}}, "notes_on_the_results": {"notes": ["DFT reaches this structure both by itself and after a learned potential has taken the relaxation's first steps. No distortion of lower symmetry was looked for, except any that an order of spins or orbitals brings, so the crystal may be unstable against one.", "Through its 4 Te, Tl1 shares edges with 6 Tl and 2 Pa, and corners with 4 Tl (Tl–Te–Tl 122°) and 4 Pa. Through its 3 Te, Tl2 shares edges with 1 Tl and 2 Pa, and corners with 10 Tl (Tl–Te–Tl 73 to 175°). Through its 5 Te, Tl3 shares edges with 6 Tl and 2 Pa, and corners with 8 Tl (Tl–Te–Tl 73 to 175°) and 3 Pa. Through its 6 Te, Pa shares edges with 10 Tl and 2 Pa, and corners with 10 Tl.", "The formation energy is relative to hcp Tl, tetragonal Pa and trigonal Te.", "The moments on protactinium are the spins alone, without the orbital moment, which opposes the spin and is usually as large or larger. The real moments on protactinium, and their order, may be quite different, and in many such metals they vanish.", "It has no gap, as the valence and conduction bands overlap, by at least 0.22 eV. DFT can miss strong correlation in the 5f bands of protactinium, so the real states at the Fermi level may be quite different.", "With spin–orbit coupling it has no gap, as the valence and conduction bands overlap by at least 0.20 eV. Without it there is none, as they overlap by at least 0.22 eV. The two overlaps come from different k-points, so a change in them needn't all be the coupling's."]}, "run_times": {"relaxation_and_ground_state": ["The learned potential PET-MAD, first guess at the structure, which DFT may not use (10 atoms): 10 s on 4 vCPUs (Intel Xeon).", "r²SCAN+rVV10 single point, 2 runs (10 atoms): 20 s (108 k-points, light settings) and 35 s (36 k-points, spin-polarised) on 4 vCPUs (Intel Xeon).", "r²SCAN+rVV10 single point, 12 runs (spin-polarised, light settings): from 11 s (10 atoms, 128 k-points) to 1.8 min (40 atoms, 40 k-points) on 16 vCPUs, summing to 5.8 min.", "r²SCAN+rVV10 relaxation, 7 runs (spin-polarised): from 29 s (10 atoms, 288 k-points, 5 steps) to 9.8 min (40 atoms, 144 k-points, 6 steps) on 16 vCPUs, summing to 24 min.", "r²SCAN+rVV10 single point (10 atoms, 36 k-points, spin-polarised): 6.3 min on 4 vCPUs (Intel Xeon).", "r²SCAN+rVV10 relaxation (10 atoms, 48 k-points, spin-polarised, 6 steps): 73 s on 16 vCPUs (AMD EPYC).", "r²SCAN+rVV10 single point with band energies, 3 runs (40 atoms, 144 k-points, spin-polarised): from 11 min (bands at 52 k-points) to 34 min (bands at 133 k-points) on 16 vCPUs (Intel Xeon), summing to 59 min.", "r²SCAN+rVV10 single point with density of states, with its SCF unconverged (40 atoms, 18 k-points, 144-point k-mesh for the density of states, spin-polarised): 29 min on 16 vCPUs (Intel Xeon).", "r²SCAN+rVV10 single point with density of states (40 atoms, 18 k-points, 144-point k-mesh for the density of states, spin-polarised): 30 min on 32 vCPUs (Intel Xeon).", "r²SCAN+rVV10+SOC single point with density of states, with its SCF unconverged (40 atoms, 18 k-points, 144-point k-mesh for the density of states): 11 h on 16 vCPUs (Intel Xeon).", "r²SCAN+rVV10+SOC single point with density of states (40 atoms, 18 k-points, 144-point k-mesh for the density of states): 3.3 h on 32 vCPUs (Intel Xeon).", "r²SCAN+rVV10+SOC single point with band energies (40 atoms, 18 k-points, bands at 16 k-points): 12 min on 16 vCPUs (Intel Xeon).", "Together these used 329 vCPU-hours."]}}